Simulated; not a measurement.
{"material": "amorphous Al₃O₃N", "defect": "interstitial O", "method": "These results are calculated by density functional theory, in the hybrid HSE06 unless a key names another functional. The film is modelled by 6 periodic cells, with no surface, which were chosen from 12 for a low energy and a wide gap. First the learned potential PET-MAD-S 1.6 quenched them from the melt at about 60 K/ps, with springs to keep hot anions from pairing. r²SCAN then aged each by keeping whichever of over 100 local disturbances lowered it, and r²SCAN+rVV10 relaxed it to zero stress. Plain r²SCAN then relaxed its atoms once more. Each site is a random hollow of a cell. The film only relaxes about the defect, and isn't melted or annealed with it. The search can move the defect by a bond or more, and to another place at each charge. Our plane-wave PAW DFT code relaxed each charge at fixed volume and spin, first in r²SCAN (500 eV) from distorted starts and from the neighbouring charges' structures, and then in HSE06 (450 eV) from the best of those, at the k-point (¼, ¼, ¼), with Γ too for the band edges. Spin–orbit coupling and zero-point motion are left out. Charged cells have Kumagai and Oba's correction, and vertical levels that of Gake et al., both in our own code, with the film's dielectric constants from perturbation theory in r²SCAN, at Γ in one to three of its cells.", "known_error": "In our tests, mostly on vacancies, H and main-group guests in oxides and nitrides, a site's thermodynamic level in HSE06 moved by 0.05 eV in VASP at the same structures (root mean square), by 0.2 in a cell four times as large, and by 0.2 with 60% more starts, which moved a mean of six sites by 0.1. Most hardly moved, and a few by 1 eV or more. Those starts moved HSE06's vertical levels by 0.4 eV, and formation energies in both HSE06 and r²SCAN by 0.2, apart from two sites in Si₃N₄. Where we compared them, HSE06's gaps of such cells lay from about 1.5 eV under measured ones (SiO₂ and AlN) to about 1 over (Nb₂O₅), so whether a level near an edge is in a real film's gap isn't settled.", "check_against_measurements": "We found no measured level of an identified defect in an amorphous nitride. In HSE06, eleven vertical levels in amorphous oxides were 0.9 eV from measured absorption, photoemission and detrapping energies (root mean square), which misses our bar of 0.6, though an absorption also has the attraction that these leave out. The error in a change was 1.2 eV, against 2.1 for predicting none. HSE06's thermodynamic levels in two silicate glasses failed against redox potentials in melts: under 80% of pairs were in order, and changes were worse than predicting none. A melt compensates each charge and these cells don't, and the errors follow the defect's charge, by about 1 eV for each unit.", "warnings": [], "definitions": "A level is the Fermi level at which two relaxed charges are equal in energy, whatever barrier lies between them. A vertical level keeps the atoms of its first charge, and has no attraction between electron and hole. Each method's edges are its own highest filled and lowest empty levels of the same cell with nothing added. They can be tail states, and they and the film's own traps can lie on the miscoordinated atoms that a fast quench leaves. U is the level at which a charge gains an electron less that at which it loses one. It is given only at sites where every carrier is on or beside the defect, so its mean needn't be the difference of the mean levels. A carrier counts as spread if under about half of it lies in a sphere of 15 atoms' volume. So small a cell can't hold a shallow, hydrogen-like state. A state with no unpaired electron is spin-restricted. Each method has its own state of each charge, which is the lowest that it found, except that one with a spread carrier has to be 0.7 eV lower to count, and one with a carrier trapped elsewhere 0.5 eV. Charges that weren't tried can be lower, as the film itself can trap further carriers. A bond is any contact within 0.45 Å of the covalent radii's sum that no third atom bridges at over 80°. Formation energies have the Fermi level at the method's own valence edge, and exchange atoms with O₂ molecules. They leave out what the glass itself gained, where undoing the defect shows a gain. An atom's spin or share is that in its Voronoi cell.", "charges_tried": ["+1", "0", "−1", "−2"], "site": "6 of 6", "place_angstrom": [9.6, 7.38, 10.29], "the_host_cells_atoms_by_number_of_bonds_in_r2scan": {"Al": {"4": 30, "5": 16, "6": 2}, "N": {"3": 3, "4": 13}, "O": {"3": 41, "4": 7}}, "structure_before_relaxing_made_from_the_r2scan_host": {"lattice_angstrom": [[10.571, -0.073, -0.04], [-0.075, 10.86, 0.079], [-0.041, 0.079, 10.579]], "positions_angstrom": {"Al1": [8.94, 5.71, 9.36], "Al2": [2.01, 1.91, 4.9], "Al3": [0.2, 10.23, 4.51], "Al4": [6.07, 4.54, 8.64], "Al5": [5.34, 1.67, 9.8], "Al6": [-0.13, 4.74, 6.77], "Al7": [8.74, 5.24, 4.25], "Al8": [7.99, 3.13, 10.71], "Al9": [10.03, 6.71, 1.65], "Al10": [9.63, 2.26, 4.95], "Al11": [1.57, 8.31, 3.0], "Al12": [0.08, 1.65, 10.36], "Al13": [0.91, 4.6, 4.06], "Al14": [5.03, 9.9, 1.09], "Al15": [8.02, 10.0, 6.24], "Al16": [2.28, 0.01, 1.42], "Al17": [7.71, 8.81, 0.85], "Al18": [6.19, 1.69, 6.81], "Al19": [2.73, 2.69, -0.15], "Al20": [0.58, 1.85, 7.75], "Al21": [6.01, 4.5, 5.49], "Al22": [3.66, 4.23, 3.68], "Al23": [4.29, 7.11, 2.81], "Al24": [0.39, 4.37, 10.06], "Al25": [3.97, 7.96, 8.19], "Al26": [6.89, 2.9, 3.47], "Al27": [0.96, 7.15, 8.51], "Al28": [0.68, 9.63, 7.32], "Al29": [5.46, 6.88, 0.22], "Al30": [6.91, 6.31, 2.73], "Al31": [8.07, 0.53, 8.9], "Al32": [3.58, 2.64, 7.57], "Al33": [5.37, 4.1, 1.15], "Al34": [3.34, 5.34, 9.46], "Al35": [7.77, 6.62, 6.83], "Al36": [6.03, 8.68, 5.1], "Al37": [4.52, 1.37, 3.05], "Al38": [3.59, 10.78, 6.03], "Al39": [0.26, 7.02, 5.55], "Al40": [7.05, 8.45, 8.53], "Al41": [7.52, 11.0, 3.33], "Al42": [3.05, -0.09, 9.0], "Al43": [10.13, 9.89, 1.95], "Al44": [3.09, 5.43, 6.42], "Al45": [9.74, 9.33, 10.04], "Al46": [2.92, 8.38, 5.62], "Al47": [2.58, 8.2, 10.83], "Al48": [1.9, 5.64, 1.59], "N49": [0.14, 8.69, 8.81], "N50": [0.01, 5.43, 8.49], "N51": [9.47, 8.42, 1.13], "N52": [4.31, 8.11, 1.16], "N53": [7.45, 0.49, 7.2], "N54": [2.71, 7.12, 9.28], "N55": [7.9, 9.62, 9.66], "N56": [7.01, 4.77, 4.01], "N57": [1.32, 5.42, 5.65], "N58": [7.09, 8.33, 6.63], "N59": [5.13, 5.26, 10.09], "N60": [9.25, 6.0, 5.9], "N61": [1.43, 7.4, 1.42], "N62": [3.48, 4.44, 7.88], "N63": [2.2, 4.49, 0.18], "N64": [1.21, 10.09, 2.79], "O65": [1.08, 2.79, 9.23], "O66": [9.74, 1.16, 8.77], "O67": [9.87, 5.59, 0.27], "O68": [1.92, 9.99, 5.71], "O69": [6.73, 9.95, 1.81], "O70": [4.72, 3.17, 2.85], "O71": [8.3, 1.82, 3.95], "O72": [3.13, 5.62, 2.83], "O73": [9.85, 9.91, 6.1], "O74": [6.52, 5.28, 7.01], "O75": [3.47, 1.07, 4.45], "O76": [7.2, 1.65, 10.07], "O77": [4.47, 1.2, 6.82], "O78": [6.24, 2.77, 5.45], "O79": [7.74, 4.36, 9.42], "O80": [10.08, 2.88, 6.63], "O81": [7.02, 7.21, 0.99], "O82": [1.45, 0.26, 8.03], "O83": [3.75, 7.12, 6.61], "O84": [4.87, 10.8, 10.08], "O85": [4.46, 9.4, 5.41], "O86": [5.84, 7.48, 3.78], "O87": [4.27, 4.78, 5.21], "O88": [4.53, 2.68, 0.38], "O89": [7.04, 3.47, 1.54], "O90": [7.08, 10.03, 4.72], "O91": [3.51, 9.62, 7.82], "O92": [3.01, 7.87, 3.92], "O93": [5.48, 7.89, 9.13], "O94": [0.49, 5.39, 2.6], "O95": [2.13, 3.34, 3.87], "O96": [10.22, -0.06, 0.38], "O97": [9.8, 2.95, 0.26], "O98": [0.29, 8.17, 4.24], "O99": [2.08, 2.31, 6.61], "O100": [2.36, 9.97, 10.57], "O101": [8.01, 6.91, 8.58], "O102": [8.71, 6.39, 2.9], "O103": [9.22, 10.39, 3.33], "O104": [3.4, 1.7, 9.1], "O105": [0.41, 1.23, 4.7], "O106": [5.68, 2.77, 8.27], "O107": [5.38, 5.71, 2.01], "O108": [9.87, 3.87, 4.27], "O109": [1.27, 7.86, 6.74], "O110": [6.21, 1.24, 3.05], "O111": [3.98, 0.13, 1.93], "O112": [1.74, 1.57, 0.8], "O113": [9.6, 7.38, 10.29]}}, "gap_in_hse06_ev": 3.96, "gap_in_r2scan_ev": 3.12, "levels": [{"charges": "+1/0", "above_valence_edge_in_hse06_ev": 1.21, "below_conduction_edge_in_hse06_ev": 2.75, "above_valence_edge_in_r2scan_ev": 0.58, "notes_on_hse06": ["Here a carrier lies mainly on the film's atoms beyond the defect's first neighbours at charge +1 and 0, in a trap that the film has anyway or that the defect made, or the defect has moved."]}, {"charges": "0/−1", "above_valence_edge_in_hse06_ev": 2.41, "below_conduction_edge_in_hse06_ev": 1.55, "above_valence_edge_in_r2scan_ev": 1.56, "notes_on_hse06": ["Here a carrier lies mainly on the film's atoms beyond the defect's first neighbours at charge 0, in a trap that the film has anyway or that the defect made, or the defect has moved."]}, {"charges": "−1/−2", "above_valence_edge_in_hse06_ev": 1.66, "below_conduction_edge_in_hse06_ev": 2.3, "above_valence_edge_in_r2scan_ev": 1.13}, {"charges": "0/−2", "above_valence_edge_in_hse06_ev": 2.04, "below_conduction_edge_in_hse06_ev": 1.93, "above_valence_edge_in_r2scan_ev": 1.35, "notes_on_hse06": ["Here a carrier lies mainly on the film's atoms beyond the defect's first neighbours at charge 0, in a trap that the film has anyway or that the defect made, or the defect has moved."]}], "vertical_levels": [{"from_charge": "−1", "to_charge": "−2", "above_valence_edge_in_hse06_ev": 4.17, "below_conduction_edge_in_hse06_ev": -0.2, "notes_on_hse06": ["Here it lies within the conduction band."]}], "states_in_hse06": [{"charge": "+1", "unpaired_electrons": 1, "carriers": "some trapped elsewhere in the film", "lowest_of_the_charges_tried_at_fermi_levels": "below 1.21 eV", "formation_energy_in_hse06_ev": -2.12, "formation_energy_in_r2scan_ev": -1.56, "correction_included_in_hse06_ev": 0.54, "bonds_of_the_added_O": "Al at 1.72, Al at 1.81, Al at 1.95 Å", "O_atoms_that_moved_over_1.2_angstrom_and_may_have_moved_the_defect": 1, "new_bonds_between_anions": ["N49–N55 at 1.39 Å"], "atoms_with_most_spin": [{"atom": "N55", "spin": 0.62, "from_the_added_atom_angstrom": 3.8, "bonds": "N at 1.39, Al at 1.83, Al at 1.86 Å"}, {"atom": "N49", "spin": 0.23, "from_the_added_atom_angstrom": 2.8, "bonds": "N at 1.39, Al at 1.86, Al at 1.91, Al at 1.99 Å"}], "trapped_pairs": [{"what": "two holes, in a new bond", "mainly_on": [{"atom": "N49", "from_the_added_atom_angstrom": 2.8, "bonds": "N at 1.39, Al at 1.86, Al at 1.91, Al at 1.99 Å"}, {"atom": "N55", "from_the_added_atom_angstrom": 3.8, "bonds": "N at 1.39, Al at 1.83, Al at 1.86 Å"}]}], "unpaired_electrons_tried_in_either_method": [1, 3], "starts": {"HSE06": 2, "r²SCAN": 32}, "largest_force_ev_per_angstrom": 0.013, "relaxed_positions_of_atoms_that_moved_over_0.15_angstrom": {"Al17": [7.62, 8.61, 1.2], "Al22": [3.75, 4.31, 3.59], "Al25": [3.83, 7.94, 8.1], "Al29": [5.47, 6.92, 0.05], "Al30": [6.85, 6.16, 2.79], "Al31": [8.17, 0.74, 8.72], "Al40": [6.94, 8.37, 8.43], "Al46": [3.05, 8.43, 5.39], "N49": [-2.4, 9.8, 9.24], "N53": [7.53, 0.63, 7.05], "N55": [7.19, 9.21, 10.04], "O69": [6.69, 9.87, 2.0], "O72": [2.98, 5.68, 2.88], "O81": [6.92, 7.0, 1.11], "O83": [3.57, 7.17, 6.51], "O92": [3.08, 7.99, 3.73], "O93": [5.37, 7.66, 8.89], "O107": [5.24, 5.51, 2.26], "O109": [0.98, 7.84, 6.92], "O113": [10.8, 8.68, 8.92]}}, {"charge": "0", "unpaired_electrons": 0, "carriers": "some trapped elsewhere in the film", "lowest_of_the_charges_tried_at_fermi_levels": "above 1.21 eV and below 2.04 eV", "formation_energy_in_hse06_ev": -0.91, "formation_energy_in_r2scan_ev": -0.97, "bonds_of_the_added_O": "Al at 1.74, Al at 1.82, Al at 1.95 Å", "O_atoms_that_moved_over_1.2_angstrom_and_may_have_moved_the_defect": 1, "new_bonds_between_anions": ["N49–N55 at 1.57 Å"], "trapped_pairs": [{"what": "two holes, in a new bond", "mainly_on": [{"atom": "N49", "from_the_added_atom_angstrom": 3.0, "bonds": "N at 1.57, Al at 1.86, Al at 1.88, Al at 1.89 Å"}, {"atom": "N55", "from_the_added_atom_angstrom": 4.1, "bonds": "N at 1.57, Al at 1.83, Al at 1.89, Al at 2.08, Al at 2.32 Å"}]}], "other_minima": [{"uncorrected_energy_over_this_in_hse06_ev": 0.53, "unpaired_electrons": 0, "carriers": "on or beside the defect"}, {"uncorrected_energy_over_this_in_hse06_ev": 0.72, "unpaired_electrons": 0, "carriers": "on or beside the defect"}], "unpaired_electrons_tried_in_either_method": [0, 2], "starts": {"HSE06": 4, "r²SCAN": 36}, "largest_force_ev_per_angstrom": 0.033, "relaxed_positions_of_atoms_that_moved_over_0.15_angstrom": {"Al4": [5.9, 4.6, 8.62], "Al13": [1.04, 4.67, 4.03], "Al14": [5.32, 9.85, 0.85], "Al17": [7.59, 8.49, 1.28], "Al22": [3.84, 4.36, 3.53], "Al25": [3.78, 7.94, 8.04], "Al27": [0.82, 7.14, 8.59], "Al29": [5.6, 7.02, -0.04], "Al30": [6.84, 6.09, 2.86], "Al31": [8.06, 0.66, 8.81], "Al40": [6.9, 8.41, 8.5], "Al45": [9.58, 9.35, 10.11], "Al46": [3.06, 8.46, 5.32], "N49": [-2.67, 9.8, 9.46], "N52": [4.41, 8.06, 1.01], "N55": [6.77, 9.06, 10.27], "N56": [7.1, 4.68, 4.08], "N62": [3.63, 4.54, 7.87], "O69": [6.8, 9.86, 2.08], "O72": [2.92, 5.7, 2.92], "O81": [6.91, 6.86, 1.23], "O83": [3.52, 7.19, 6.44], "O84": [4.78, 10.91, 9.97], "O92": [3.14, 8.05, 3.65], "O93": [5.32, 7.57, 8.73], "O98": [0.44, 8.13, 4.27], "O107": [5.17, 5.44, 2.39], "O109": [0.93, 7.86, 6.96], "O111": [4.1, 0.07, 1.84], "O113": [10.67, 8.7, 8.92]}}, {"charge": "−1", "unpaired_electrons": 1, "carriers": "on or beside the defect", "formation_energy_in_hse06_ev": 1.5, "formation_energy_in_r2scan_ev": 0.59, "correction_included_in_hse06_ev": 0.12, "bonds_of_the_added_O": "Al at 1.76, Al at 1.93, Al at 2.02 Å", "O_atoms_that_moved_over_1.2_angstrom_and_may_have_moved_the_defect": 1, "atoms_with_most_spin": [{"atom": "N50", "spin": 0.81, "from_the_added_atom_angstrom": 2.2, "bonds": "Al at 1.81, Al at 1.84, Al at 1.92 Å"}, {"atom": "O113", "spin": 0.12}], "other_minima": [{"uncorrected_energy_over_this_in_hse06_ev": 0.33, "unpaired_electrons": 1}], "unpaired_electrons_tried_in_either_method": [1], "starts": {"HSE06": 2, "r²SCAN": 28}, "largest_force_ev_per_angstrom": 0.037, "relaxed_positions_of_atoms_that_moved_over_0.15_angstrom": {"Al1": [8.53, 5.54, 9.54], "Al4": [5.69, 4.54, 8.64], "Al8": [7.88, 3.04, 10.81], "Al24": [0.27, 4.43, 9.82], "Al27": [1.14, 7.31, 8.46], "Al34": [3.2, 5.42, 9.46], "N50": [-1.08, 4.54, 8.47], "N54": [2.79, 7.26, 9.31], "N59": [4.93, 5.36, 10.17], "N62": [3.71, 4.47, 7.9], "O67": [9.86, 5.66, 0.13], "O79": [7.26, 4.35, 9.76], "O80": [10.21, 2.8, 6.49], "O89": [6.98, 3.39, 1.66], "O113": [11.47, 5.51, 8.25]}}, {"charge": "−2", "unpaired_electrons": 0, "lowest_of_the_charges_tried_at_fermi_levels": "above 2.04 eV", "formation_energy_in_hse06_ev": 3.17, "formation_energy_in_r2scan_ev": 1.72, "correction_included_in_hse06_ev": 0.52, "bonds_of_the_added_O": "Al at 1.83, Al at 1.86, Al at 1.98, Al at 2.04 Å", "O_atoms_that_moved_over_1.2_angstrom_and_may_have_moved_the_defect": 2, "other_minima": [{"uncorrected_energy_over_this_in_hse06_ev": 0.61, "unpaired_electrons": 0}], "unpaired_electrons_tried_in_either_method": [0], "starts": {"HSE06": 2, "r²SCAN": 18}, "largest_force_ev_per_angstrom": 0.019, "relaxed_positions_of_atoms_that_moved_over_0.15_angstrom": {"Al1": [8.75, 5.56, 9.27], "Al4": [5.9, 4.52, 8.53], "Al5": [5.53, 1.73, 9.86], "Al8": [8.05, 3.49, 10.74], "Al9": [9.58, 6.43, 1.47], "Al10": [9.69, 2.36, 4.85], "Al13": [1.02, 4.78, 3.92], "Al14": [5.21, 10.04, 1.07], "Al23": [4.04, 7.28, 2.63], "Al27": [0.81, 6.98, 9.13], "Al29": [5.53, 6.97, 0.1], "Al30": [6.7, 6.33, 2.79], "Al38": [3.61, 10.85, 5.87], "Al42": [2.86, -0.09, 8.88], "Al47": [2.88, 8.3, 10.81], "Al48": [1.71, 5.76, 1.45], "N50": [-0.11, 5.33, 8.51], "N52": [4.6, 8.31, 1.02], "N61": [2.27, 7.46, 1.67], "O67": [8.69, 5.26, 0.42], "O68": [1.96, 10.13, 5.62], "O69": [6.87, 10.02, 1.85], "O72": [2.6, 5.39, 3.02], "O76": [7.33, 1.79, 10.14], "O79": [7.61, 4.21, 9.09], "O84": [5.14, 10.91, 10.11], "O94": [0.25, 5.63, 2.54], "O95": [2.0, 3.27, 3.96], "O102": [8.5, 6.49, 2.96], "O107": [5.06, 5.74, 2.13], "O109": [1.33, 8.0, 6.63], "O113": [10.96, 6.17, 10.71]}}]}